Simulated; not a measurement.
{"film": "Ir", "face": "Ir(111)", "precursor": "IrF6", "co_reactants": ["H2O"], "about": "A calculated cycle of thermal atomic layer deposition (ALD), in growth on one face of the film itself, so it says nothing of nucleation on another material. Its values are calculated, and use a measurement only where they say so. The precursor and the process may never have been tried, and volatility wasn't calculated. * marks an adsorbed species, (g) a gas and (s) a solid. Formulas show which atoms are joined, and no multiple bonds.", "caveat": "In rev-vdW-DF2's tests of this slab with Cl, CO and an adatom, a finer k-mesh than the energies' moved an energy of adsorption by up to 0.02 eV (1.0%), a wider cell (where the site was the same) by 0.05 eV (2.3%), and more held layers by 0.06 eV (2.9%), where the percentages are of those energies' mean size.", "series": ["Thermal ALD on Ir(111) with H2O, in which the metal's precursor changes", "Thermal ALD on Ir(111) from IrF6, in which the co-reactant changes", "Thermal ALD from IrF6 and H2O, in which the film or its face changes"], "conditions": "IrF6 at 10 Pa for 2 s, then H2O at 100 Pa for 10 s, each followed by 5 s in vacuum.", "method": {"slab": "The slab was cut from the crystal at rev-vdW-DF2's lattice (a = 3.859 Å), and is 11.1 Å thick, with its lowest 67% of atoms held.", "dft": "Plane-wave PAW DFT in our DFT code. Each adsorbed fragment and each step was calculated alone on a slab about 11 to 14 Å wide. Learned potentials proposed poses and paths, and rev-vdW-DF2 gave the structures and the adsorbates' harmonic vibrations. r²SCAN+rVV10, optB88-vdW and RPBE are single points on those. optB88-vdW is close kin to rev-vdW-DF2, so their agreement shows little. RPBE has no dispersion, and can leave a molecule unbound on those structures, which acts as a false barrier to its landing, so its kinetics means little for bulky precursors.", "network": "The steps were listed by rule: the loss of each ligand, the scissions of small fragments, chosen transfers of H and of ligands, and the ways to volatile products. A step outside that list may be faster. A metal complex or silane that any of our cycles doses is taken only in the pose in which it lands, even where a step makes it on the face. Some have a form that is lower by 0.2 to about 2 eV, so such a step can be far too slow.", "rates": "Harmonic transition-state theory, on the adsorbates' own modes less a saddle's lowest, with those under 50 cm⁻¹ raised to that, and ideal gases with their full entropy. There's no tunnelling, and equivalent paths count once. Diffusion and a molecule's landing in its adsorbed state are assumed to have no barrier. An atom joins or leaves a solid, with no barrier, as a bare adatom. On a flat face a lone one usually lies well above the solid, so the last ligand may leave more easily at a real step or island. A metal atom can also do so with one of the face's O, as at a kink, and in a further run with one halogen. Either can give etching, which may or may not be real. Where DFT's layers of a compound film's own elements, or of Al or Zn, gather into islands, atoms also pass straight between those and the solids, which can speed etching as well as growth, though a step's values are a lone adatom's. Other atoms first have to leave theirs.", "simulation": "Our own mean-field rate equations, with 15 sites a nm² and nothing fitted to measurements, ran from the clean face for up to 100 cycles. Residues can go on building up for thousands, so even a growth that isn't marked as still changing may later fall, or stop. By-products never return, one with a metal, Si or B but no C or H leaves no faster than its vapour pressure in that functional allows (where it isn't also a reactant, and the calculated solids and 100 Pa of O2 can make it up; RPBE's is often many powers of ten above the others', and can give false etching), and the face keeps its structure. In a cycle, residues stay on top and block the face, and a solid that their chemical potentials favour is only noted. The precursor was also run by itself, on the steps that all its cycles on this face share, and once more with its metal's carbides, nitrides, oxides and phosphides free to grow and one atomic layer of the film within reach. Any carbon of its own can also become graphite, with no barrier, in a third such run, and in no other. In those three its own O, and its N except on a nitride, are crowded as its other fragments are. No other solid has a surface of its own, so the model can miss the growth of an oxide that ends a real window. The cycles ended sooner only where they repeated exactly, or were very slow to integrate. Any others are marked as still changing if their deposit varied by over 5% plus 0.005 atoms a nm² in the last 30, unless they swing. A swing's mean can depend on the time steps. Bare foreign adatoms that are under 1e-20 a site name no solid, unless the face also holds islands of them, or bare carbon chains.", "crowding": "A fragment's binding weakens as in DFT's layers of it, or of one with the same two or more atoms other than H, and steeply beyond the densest, which a small cell can make too sharp for a large ligand. Any other, and NH3, is raised by the layer's spreading pressure times its van der Waals footprint, and if it's volatile by at most its binding. Any attraction in DFT's layers is left out, unless single atoms gather into islands. A gas with a calculated vapour pressure counts as volatile above 1e-4 Pa, a sharp switch that can itself start or stop the growth. Only this cycle's own layers lend their curves, so another cycle on this face may crowd the same fragment differently. A molecule that may lie on top of the layer takes almost no room, so one that evaporates slowly can pile up past a layer. A metal complex's saddle is raised as its reactants are, and any other by the mean of its two sides. There are no hydrogen bonds between unlike species, so NH3 and H2O are hindered too much. In 5678 of our rev-vdW-DF2 calculations of a fragment or a saddle in a layer of another, made after this rule was chosen, the mean rise was 0.52 eV, and 0.80 eV by this rule, whose mean error was 0.50 eV (77% of the rises' mean size). 40% of those layers were of O, CO, Cl or F, and 75% on pure metals. A full layer can jam, since a step's products need their whole size in it, which can give a false lack of growth. Growth can be very sensitive to those sizes: making one residue 7% smaller cut one cycle's a hundredfold, and giving fragments that differ only in H their own sizes, in place of one, moved some onsets by over 200 K, in several functionals alike. The model also assumes that H crowds only H, that bare metal atoms crowd only each other, that a co-reactant's own O, N, halogen, Si, B, Al or Zn species crowd only each other (but for O beside a halide or oxide precursor), and that all the rest crowd each other. In DFT's layers those groups do crowd each other. The assumption stands in for a real layer's defects and for reactions on top of it, so the groups' amounts can add up to more than a real face holds. One further run has a single group."}, "checks_against_measurements": ["This model missed our pass mark against published processes (70% of each outcome right, and temperatures within 50 K, better than guessing their median and 75% in order). So did an earlier version, whose cases guided its changes. It ran at its own doses, on flat faces, and is fitted to no case, but wasn't built blind to any. Growth counted, self-limited or not, at any temperature that the paper tried, unless one foreign solid stayed favoured. The figures are rev-vdW-DF2's. Its new cases are too few for a pass. Of 6 processes that grew the metal, it grew it in 3, but all of those are just old cases with one more dose. In 6 that grew an oxide or a nitride, it grew no metal, but nothing else either. For 7 precursors, its temperatures of decomposition were a mean 219 K from the published ones (42% of the absolute temperature; +162 K with its sign), or 120 K (23%; +40 K) if their carbon can become graphite, against 85 K for guessing their median. Many of the published ones are only upper bounds, and one is disputed. On the old cases, which are no test of the changes, it grew the metal in 19 of the 24 that did (RPBE in 4, and rev-vdW-DF2 in 2 if every adsorbate crowds every other), and wrongly in 3 of the 11 that didn't. It was off by 78 K (16%; +58 K) in 18 lowest reported temperatures of growth, against 47 K for guessing, and by 267 K (50%; +255 K) in 8 of decomposition, or 126 K (24%; +37 K) with graphite, against 86 K. Temperatures outside 50 to 650 °C count as those ends, and without graphite 9 of the 15 precursors didn't decompose below 650 °C. Most of the processes that grew the metal burn the ligands of Ru, Rh or Ir, and none confirms the model's growth from a chloride, or of a silicide or an aluminide.", "Against the tabulated enthalpies of 26 whole reactions of 12 precursors (halides, carbonyls and RuO₄), for each molecule of precursor, the mean absolute error was 1.57 eV (47% of the mean size) in rev-vdW-DF2, 1.59 (47%) in r²SCAN+rVV10, 1.94 (57%) in optB88-vdW and 1.76 (52%) in RPBE. Every one was too far uphill in every method, so the methods' spread doesn't show this error. VASP repeated three of them in all but RPBE, and was a further 0.05 to 0.36 eV uphill (2% to 13% of the error). In rev-vdW-DF2, 93 differences between them of over 0.3 eV (5.1 on average) were 15% off, and 95% had the right sign. So rev-vdW-DF2 missed our pass mark (0.5 eV and 15%). For 3 that burn two precursors' ligands, the mean absolute error was 5.53 eV (8.9% of the mean size) in rev-vdW-DF2, 4.46 (7.1%) in r²SCAN+rVV10, 5.67 (9.1%) in optB88-vdW and 4.88 (7.8%) in RPBE. So rev-vdW-DF2 missed our pass mark (the same).", "Against 15 barriers of small molecules on Ru, Rh, Ir and NiAl, derived from measurements (three are those of functionals that match molecular beams, one of them RPBE), the mean absolute error was 0.41 eV (46% of the mean size) in rev-vdW-DF2, 0.50 (55%) in r²SCAN+rVV10, 0.35 (39%) in optB88-vdW and 0.16 (18%) in RPBE. On average rev-vdW-DF2 put the 7 from the gas 0.56 eV (77%) too low, the 5 splittings on the surface 0.29 eV (31%) too low and the 3 recombinations 0.28 eV (22%) too high. In rev-vdW-DF2, 29 differences between them of over 0.2 eV (0.87 on average) were 58% off, and 86% had the right sign. So rev-vdW-DF2 missed our pass mark (0.2 eV and 25%, with differences under 50% off and 85% right in sign). RPBE met it. Trends between faces are barely tested. No measured case had a halogen, a precursor or a large ligand, or was on Mo or a silicide.", "Against 9 binding energies of H, O and small molecules on Ru, Rh and Ir, derived from measurements, the mean absolute error was 0.33 eV (29% of the mean size) in rev-vdW-DF2, 0.49 (43%) in r²SCAN+rVV10, 0.33 (29%) in optB88-vdW and 0.29 (25%) in RPBE. In rev-vdW-DF2, all of them were too strong. RPBE's error is mostly that of NH₃ and two alkanes, which it binds too weakly or not at all. In rev-vdW-DF2, 7 differences between them of over 0.2 eV (0.61 on average) were 25% off, and 100% had the right sign. So rev-vdW-DF2 missed our pass mark (0.2 eV and 25%, with differences under 50% off and 85% right in sign). Trends between faces are barely tested. No measured case had a halogen, a precursor or a large ligand, or was on Mo or a compound."], "this_network": {"fragments": 16, "steps": {"with a saddle": 17, "dropped, since a fragment of theirs falls apart by itself": 1}, "layers": 4}, "how_steps_are_given": "Each functional's list is the reaction energy and the barrier (electronic, in eV), and log10 of the rate constant per second at 200, 300 and 400 °C. All are for the bare face, and count from reactants that lie apart, so crowding changes them. A rate is the constant times each reactant's coverage, and a landing's is for one site at its dose's pressure. The bonds and the prefactor are rev-vdW-DF2's, and the prefactor goes with the electronic barrier at 300 °C. The lists of fastest steps rank only scissions, chosen transfers and desorption, and not additions or most other reverse steps, which may be faster.", "cycle": {"simulation": "rev-vdW-DF2's at 400 °C", "outcome": "no growth of Ir", "route": "A closed route for one unit of film, which doesn't run at any useful rate. It's pieced together from the commonest steps in any of that simulation's cycles, with a preference for taking up a co-reactant and for ordinary by-products.", "net": {"reaction": "IrF6(g) + 3 H2O(g) → Ir(s) + 3/2 O2(g) + 6 HF(g)", "electronic energy, and free energy at 200, 300 and 400 °C with each gas at 1 bar, in eV": {"rev-vdW-DF2": [1.29, -1.23, -1.71, -2.2], "r²SCAN+rVV10": [1.55, -0.97, -1.45, -1.93], "optB88-vdW": [1.56, -0.95, -1.43, -1.92], "RPBE": [1.12, -1.4, -1.88, -2.36]}, "agreement": "The functionals agree on the sign at 300 °C, where they differ by up to 0.45 eV, or 28% of its mean size.", "by_other_methods": {"about": "Enthalpy at 298 K, partly from measurement. The gases and the solid's free atoms are in each method, in Gaussians, with rev-vdW-DF2's vibrations. The atoms condense by their elements' measured enthalpies of sublimation (CRC Handbook, 2000), and a compound forms from its elements in rev-vdW-DF2. It has no spin–orbit coupling, whose lowering of a heavy atom would put deposition further downhill. No rate or simulation uses it. Against the tabulated enthalpies of 12 reductions of gaseous halides and oxides by H₂, the mean absolute error was 0.46 eV (20% of the mean size) in ωB97M-V, 0.55 (23%) in ωB97M(2) and 0.35 (15%) in CCSD(T). So ωB97M-V missed our pass mark (0.5 eV and 15%). On the 26 reactions by which the slabs' methods were checked, the mean absolute error was 0.72 eV (21% of the mean size) in ωB97M-V, 0.85 (25%) in ωB97M(2) and 0.32 (9.4%) in CCSD(T). On the 3 that burn ligands, the mean absolute error was 1.68 eV (2.7% of the mean size) in ωB97M-V, 1.68 (2.7%) in ωB97M(2) and 0.32 (2.1%) in CCSD(T) (on the 1 that gave a value). No scored case had Rh or Ir.", "enthalpy_at_25_°C_eV": {"CCSD(T)": -0.34, "ωB97M-V": -0.05, "ωB97M(2)": 0.32}}}, "doses": [{"dose": "IrF6", "sum": "IrF6(g) + 3 O* → Ir(s) + 3/2 O2(g) + 6 F*", "steps": [{"step": "IrF6(g) → IrF6*", "rev-vdW-DF2": [-2.34, 0.0, 3.7, 3.6, 3.6], "r²SCAN+rVV10": [-2.91, 0.0, 3.7, 3.6, 3.6], "optB88-vdW": [-2.52, 0.0, 3.7, 3.6, 3.6], "RPBE": [-1.21, 0.0, 3.7, 3.6, 3.6]}, {"step": "IrF6* → IrF5* + F*", "rev-vdW-DF2": [-0.72, 0.17, 10.6, 10.9, 11.2], "r²SCAN+rVV10": [-0.82, 0.16, 10.8, 11.1, 11.3], "optB88-vdW": [-0.66, 0.18, 10.5, 10.8, 11.1], "RPBE": [-0.29, 0.47, 7.4, 8.3, 8.9], "bonds_at_the_saddle": "Ir–F 2.58 Å", "log10_prefactor": 12.4}, {"step": "IrF5* → IrF4* + F*", "note": "In DFT further bonds parted beyond its top.", "rev-vdW-DF2": [-0.33, 0.43, 8.4, 9.2, 9.8], "r²SCAN+rVV10": [-0.21, 0.5, 7.7, 8.6, 9.3], "optB88-vdW": [-0.36, 0.43, 8.4, 9.2, 9.8], "RPBE": [-0.42, 0.43, 8.4, 9.2, 9.8], "bonds_at_the_saddle": "Ir–F 2.54 Å", "log10_prefactor": 13.0}, {"step": "IrF4* → IrF3* + F*", "rev-vdW-DF2": [-0.56, 0.3, 9.2, 9.8, 10.1], "r²SCAN+rVV10": [-0.58, 0.27, 9.5, 10.0, 10.4], "optB88-vdW": [-0.51, 0.33, 8.9, 9.5, 9.9], "RPBE": [-0.63, 0.32, 8.9, 9.5, 9.9], "bonds_at_the_saddle": "Ir–F 2.14 Å", "log10_prefactor": 12.4}, {"step": "IrF3* → IrF2* + F*", "rev-vdW-DF2": [0.24, 0.56, 7.6, 8.6, 9.3], "r²SCAN+rVV10": [0.44, 0.71, 5.9, 7.2, 8.2], "optB88-vdW": [0.26, 0.57, 7.5, 8.5, 9.3], "RPBE": [0.02, 0.43, 9.0, 9.8, 10.3], "bonds_at_the_saddle": "Ir–F 2.69 Å", "log10_prefactor": 13.5}, {"step": "IrF2* → IrF* + F*", "rev-vdW-DF2": [-0.33, 0.14, 10.7, 10.9, 11.1], "r²SCAN+rVV10": [-0.38, 0.14, 10.7, 11.0, 11.2], "optB88-vdW": [-0.32, 0.13, 10.8, 11.0, 11.2], "RPBE": [-0.25, 0.22, 9.9, 10.3, 10.6], "bonds_at_the_saddle": "Ir–F 2.04 Å", "log10_prefactor": 12.2}, {"step": "IrF* → Ir* + F*", "rev-vdW-DF2": [1.38, 1.38, -1.9, 0.6, 2.4], "r²SCAN+rVV10": [1.44, 1.44, -2.5, 0.1, 2.0], "optB88-vdW": [1.34, 1.34, -1.3, 1.3, 2.9], "RPBE": [1.51, 1.51, -3.3, -0.6, 1.4], "bonds_at_the_saddle": "Ir–F 2.14 Å", "log10_prefactor": 12.8}, {"step": "2 O* → O2*", "times": "3/2", "rev-vdW-DF2": [2.37, 2.5, -13.0, -8.4, -5.1], "r²SCAN+rVV10": [2.57, 2.8, -16.2, -11.0, -7.3], "optB88-vdW": [2.37, 2.47, -12.7, -8.1, -4.9], "RPBE": [2.16, 2.29, -10.8, -6.6, -3.6], "bonds_at_the_saddle": "O–O 1.68 Å", "log10_prefactor": 13.6}, {"step": "O2* → O2(g)", "times": "3/2", "rev-vdW-DF2": [1.59, 1.59, 0.3, 3.2, 5.1], "r²SCAN+rVV10": [1.55, 1.55, 0.8, 3.6, 5.5], "optB88-vdW": [1.61, 1.61, 0.2, 3.0, 5.0], "RPBE": [0.87, 0.87, 8.0, 9.5, 10.5], "log10_prefactor": 17.2}, {"step": "Ir* → Ir(s)", "reaction_energy_eV": {"rev-vdW-DF2": -1.83, "r²SCAN+rVV10": -1.93, "optB88-vdW": -1.73, "RPBE": -1.72}}]}, {"dose": "H2O", "sum": "3 H2O(g) + 6 F* → 6 HF(g) + 3 O*", "steps": [{"step": "H2O(g) → H2O*", "times": "3", "rev-vdW-DF2": [-0.53, 0.0, 5.3, 5.2, 5.2], "r²SCAN+rVV10": [-0.7, 0.0, 5.3, 5.2, 5.2], "optB88-vdW": [-0.52, 0.0, 5.3, 5.2, 5.2], "RPBE": [-0.08, 0.0, 3.5, 3.5, 3.6]}, {"step": "H2O* + O* → 2 OH*", "times": "3", "rev-vdW-DF2": [0.49, 0.49, 6.8, 7.7, 8.4], "r²SCAN+rVV10": [0.47, 0.47, 7.0, 7.9, 8.5], "optB88-vdW": [0.48, 0.48, 6.8, 7.8, 8.4], "RPBE": [0.58, 0.58, 5.8, 6.9, 7.7], "bonds_at_the_saddle": "O–H 1.23 Å, H–O 1.20 Å", "log10_prefactor": 12.0}, {"step": "OH* + F* → HF* + O*", "times": "6", "rev-vdW-DF2": [-0.18, 0.0, 13.0, 13.1, 13.1], "r²SCAN+rVV10": [-0.05, 0.0, 13.0, 13.1, 13.0], "optB88-vdW": [-0.15, 0.0, 13.0, 13.1, 13.0], "RPBE": [-0.35, 0.01, 13.0, 12.9, 12.8], "bonds_at_the_saddle": "F–H 1.05 Å, H–O 1.40 Å", "log10_prefactor": 13.1}, {"step": "HF* → HF(g)", "times": "6", "rev-vdW-DF2": [0.17, 0.17, 11.9, 12.1, 12.2], "r²SCAN+rVV10": [0.22, 0.22, 11.3, 11.6, 11.7], "optB88-vdW": [0.19, 0.19, 11.7, 11.9, 12.0], "RPBE": [0.03, 0.03, 13.0, 13.1, 13.1], "log10_prefactor": 13.5}]}]}, "competing_reactions": {"fastest_steps_of_each_reactant_and_ligand": {"IrF6*": [{"step": "IrF6* → IrF5* + F*", "values": "as above"}, {"step": "IrF6* + H* → IrF5* + HF*", "note": "Its top is the highest of several saddles.", "rev-vdW-DF2": [-0.64, 0.9, 3.7, 5.2, 6.3], "r²SCAN+rVV10": [-0.58, 1.02, 2.3, 4.1, 5.4], "optB88-vdW": [-0.56, 0.95, 3.1, 4.7, 5.9], "RPBE": [-0.44, 1.21, 0.3, 2.5, 4.0], "bonds_at_the_saddle": "Ir–F 2.13 Å, F–H 1.30 Å", "log10_prefactor": 13.1}, {"step": "IrF6* → IrF6(g)", "rev-vdW-DF2": [2.34, 2.34, -8.3, -4.1, -1.2], "r²SCAN+rVV10": [2.91, 2.91, -14.4, -9.1, -5.5], "optB88-vdW": [2.52, 2.52, -10.2, -5.7, -2.6], "RPBE": [1.21, 1.21, 3.7, 5.8, 7.3], "log10_prefactor": 16.5}], "H2O*": [{"step": "H2O* + F* → HF* + OH*", "note": "Its top is the highest of several saddles.", "rev-vdW-DF2": [0.31, 0.31, 10.5, 11.0, 11.4], "r²SCAN+rVV10": [0.41, 0.41, 9.5, 10.2, 10.7], "optB88-vdW": [0.34, 0.34, 10.3, 10.9, 11.2], "RPBE": [0.23, 0.23, 11.3, 11.7, 11.9], "bonds_at_the_saddle": "O–H 2.44 Å, H–F 0.94 Å", "log10_prefactor": 13.8}, {"step": "H2O* → H2O(g)", "rev-vdW-DF2": [0.53, 0.53, 10.0, 10.8, 11.3], "r²SCAN+rVV10": [0.7, 0.7, 8.2, 9.3, 10.1], "optB88-vdW": [0.52, 0.52, 10.1, 10.9, 11.4], "RPBE": [0.08, 0.08, 13.0, 13.1, 13.1], "log10_prefactor": 15.5}, {"step": "H2O* + O* → 2 OH*", "values": "as above"}]}, "the_precursor_alone": {"about": "One dose and purge of the precursor on the clean face at 400 °C, in rev-vdW-DF2's simulation.", "gases_given_off_less_taken_up_per_nm2": {"IrF6(g)": -7.8, "IrF4(g)": 7.7, "IrF5(g)": 0.0058}, "left_on_each_nm2": {"F*": 16}, "one_of_its_routes": "IrF6(g) → IrF4(g) + 2 F*", "steps": [{"step": "IrF6(g) → IrF6*", "values": "as above"}, {"step": "IrF6* → IrF5* + F*", "values": "as above"}, {"step": "IrF5* → IrF4* + F*", "values": "as above"}, {"step": "IrF4* → IrF4(g)", "rev-vdW-DF2": [2.69, 2.69, -10.9, -6.0, -2.7], "r²SCAN+rVV10": [2.98, 2.98, -13.9, -8.6, -4.8], "optB88-vdW": [2.75, 2.75, -11.5, -6.6, -3.1], "RPBE": [1.31, 1.31, 3.8, 6.1, 7.7], "log10_prefactor": 17.6}]}, "by_thermodynamics": {"about": "Each reactant's most favourable overall reaction by itself or with the film, whatever its rate, among the calculated solids and this network's gases, by rev-vdW-DF2's free energy at 300 °C.", "IrF6": "none", "H2O": "none"}, "decomposition_in_the_gas": {"method": "Single points in Gaussian bases in our DFT code, on PBE0-D3(BJ) structures, for the single steps that a search with the learned potential OrbMol-v2 found likeliest. Saddles have transition-state theory's rates, and bonds that break without one a ceiling, from rejoining at every collision. The rates are for 10 Pa of the vapour in 100 Pa of N2, and are forward ones alone, so less is lost where the products rejoin. Surfaces, chains and routes of several steps aren't counted, and can be far faster. Against 5 measured rates of silanes' and aluminium alkyls' eliminations at high pressure, the rates were off by a mean factor of 18.1 in ωB97M-V, 19.8 in PBE0-D3(BJ) and 86.0 in r²SCAN-D4. As free-energy barriers, in ωB97M-V, 8 differences between them of over 0.2 eV (0.68 on average) were 29% off, and 100% had the right sign. So ωB97M-V missed our pass mark (tenfold, with differences under 50% off and 85% right in sign). No transition metal's rate was checked, nor the slowing at low pressure. These rates aren't in the simulation.", "IrF6": {"fastest_at_400_°C": "IrF6 → IrF5 + F", "log10 of a ceiling on the calculated channels' forward rate per second at 200, 300 and 400 °C": {"ωB97M-V": [-12.5, -7.4, -4.0], "PBE0-D3(BJ)": [-14.9, -9.2, -5.4], "r²SCAN-D4": [-21.1, -14.2, -9.4], "ωB97M(2)": [-13.8, -8.3, -4.7], "CCSD(T)": [-13.4, -8.0, -4.5]}}, "H2O": {"fastest_at_400_°C": "H2O → OH + H", "log10 of a ceiling on the calculated channels' forward rate per second at 200, 300 and 400 °C": {"ωB97M-V": [-45.4, -36.0, -29.4], "PBE0-D3(BJ)": [-44.1, -35.0, -28.5], "r²SCAN-D4": [-44.1, -34.9, -28.5], "ωB97M(2)": [-45.7, -36.3, -29.6], "CCSD(T)": [-45.7, -36.3, -29.6]}}}}, "simulated_growth": {"about": "Simulated every 25 °C. Growth is the metal's atoms a nm² in the last cycle, and counts from 0.15. It's unlimited, as in chemical vapour deposition, if it's over 30 or if a dose of the precursor by itself still deposits over a quarter as much after 200 to 1,900 s of it, on the shared steps, which lack any traps or routes that this cycle's add. That deposit may then still be changing, by tenfold or more. What one reactant deposits otherwise is named at about that share, and etching is a net loss of the metal. Such rates assume an endless supply of gas. Self-limited growth needn't be saturated, since the cycle may clear the residues that stop a reactant by itself. A window is where growth is self-limited, the metal's share of the deposit is within 9 at.% of the film's, the precursor doesn't go on depositing with its residues, and no foreign solid is named. One is named only if it's favoured at the end of every dose (in unlimited growth, of the precursor's), among the elements and the incomplete set of compounds, nearly all binary, that were calculated. The face also has to hold over one atom a nm² of each of its foreign elements, even if only in whole ligands, so a solid may be favoured within a window too. Of several, the one that gains most for each of its atoms is named, though another may be more stable. All four functionals put every checked deposition from a halide, a carbonyl or RuO4 too far uphill, by about half of its enthalpy's mean size, so a lack of growth, or etching, may be false even where they agree.", "doubt": "Up to 400 °C the film is etched as IrF4 in only some functionals (350 to 400 °C in RPBE), so that may be their error.", "rev-vdW-DF2": {"outcomes": {"50 to 325 °C": "no growth of Ir, with solid IrO2 favoured", "350 to 600 °C": "no growth of Ir", "625 to 650 °C": "etching"}, "°C": [100, 150, 200, 250, 300, 350, 400], "Ir in a cycle": [0, 0, 0, 0, 0, 0, 0], "Ir from the precursor alone": [0, 0, 0, 0, 0, 0, 0], "at_400_°C_where_the_cycles_give_no_growth": {"left_on_each_nm2": {"O*": 7.8}}}, "r²SCAN+rVV10": {"outcomes": {"50 to 425 °C": "no growth of Ir, with solid IrO2 favoured", "450 to 650 °C": "no growth of Ir"}, "°C": [100, 150, 200, 250, 300, 350, 400], "Ir in a cycle": [0, 0, 0, 0, 0, 0, 0], "Ir from the precursor alone": [0, 0, 0, 0, 0, 0, 0], "at_400_°C_where_the_cycles_give_no_growth": {"left_on_each_nm2": {"O*": 8.8}, "most_limiting_step": "IrF* → Ir* + F*, in the dose and purge of IrF6. Its barrier on the bare face is 1.44 eV. Made ten times faster both ways, it raises the growth a few cycles later from 5.9e-06 to 5.9e-05, the most of 13 tried that pile up no residue. Over the last 20 of 200 more cycles the mean growth is 5.9e-05 with that haste, and 5.9e-06 without. It makes a bare adatom, which real growth may not need."}}, "optB88-vdW": {"outcomes": {"50 to 375 °C": "no growth of Ir, with solid IrO2 favoured", "400 to 525 °C": "no growth of Ir", "550 to 650 °C": "etching"}, "°C": [100, 150, 200, 250, 300, 350, 400], "Ir in a cycle": [0, 0, 0, 0, 0, 0, 0], "Ir from the precursor alone": [0, 0, 0, 0, 0, 0, 0], "at_400_°C_where_the_cycles_give_no_growth": {"left_on_each_nm2": {"O*": 7.8}}}, "RPBE": {"outcomes": {"50 to 225 °C": "no growth of Ir, with solid IrO2 favoured", "250 to 325 °C": "no growth of Ir", "350 to 650 °C": "etching"}, "°C": [100, 150, 200, 250, 300, 350, 400], "Ir in a cycle": [0, 0, 0, 0, 0, -0.2, -3.3], "Ir from the precursor alone": [0, 0, 0, 0, 0, -0.47, -4.4], "at_325_°C_where_the_cycles_give_no_growth": {"left_on_each_nm2": {"O*": 7.2}}}, "rev-vdW-DF2, if every adsorbate crowds every other": {"50 to 325 °C": "no growth of Ir, with solid IrO2 favoured", "350 to 600 °C": "no growth of Ir", "625 to 650 °C": "etching"}, "rev-vdW-DF2, if a metal atom can join or leave the film with one halogen, as at a kink": {"50 to 275 °C": "no growth of Ir, with solid IrO2 favoured", "300 to 325 °C": "etching, with solid IrO2 favoured", "350 to 650 °C": "etching"}}, "one_simulated_cycle": {"about": "Cycle 3 of rev-vdW-DF2's simulation at 400 °C, on each nm². Only the largest amounts are given.", "doses": [{"dose": "IrF6", "gases_given_off_less_taken_up": {"IrF6(g)": -7.1, "IrF4(g)": 6.8, "O2(g)": 3.5, "IrF5(g)": 0.27}, "left_after_its_purge": {"F*": 14, "O*": 0.82}}, {"dose": "H2O", "gases_given_off_less_taken_up": {"HF(g)": 14, "H2O(g)": -7.1, "H2(g)": 0.13, "O2(g)": 0.069}, "left_after_its_purge": {"O*": 7.8}}]}, "simulated_window_up_to_400_°C": {"rev-vdW-DF2": "none", "r²SCAN+rVV10": "none", "optB88-vdW": "none", "RPBE": "none", "agreement": "No functional has one.", "rev-vdW-DF2, if every adsorbate crowds every other": "none", "rev-vdW-DF2, if a metal atom can join or leave the film with one halogen, as at a kink": "none"}}